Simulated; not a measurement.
{"material": "Re(0001) on Mo₂C(110) (ζ-Fe₂N structure)", "family": "metal films on conducting carbides and nitrides", "design": {"metal": "Re(0001)", "substrate": "Mo2C(110)"}, "interface": "Re(0001) on Mo₂C(110) (ζ-Fe₂N structure)", "metal_structure": "hcp", "model": "A clean film on a clean face, at 0 K. It is strained to a common cell with at least six of its atoms to a layer, and never to a smaller one or a multiple of that, even where the two lattices match, so it usually meets the face at many different sites. The work of adhesion is the work to part them, or twice the metal's surface energy if that is less. The contact angle follows from it by the Young–Dupré equation.", "method": "r²SCAN+rVV10 with PAW at 450 eV, in the DFT code. The learned potential PET-MAD searched for the face's reconstruction and the film's placing, and DFT relaxed the lowest that it found, with the ceramic's lower half held and the film's outer layers rigid. There is no dipole correction. Each material's crystal and surface energy, and an insulator's band edges, were calculated once beforehand, and aren't among this design's timed runs.", "check_against_measurements": {"summary": "The work of adhesion was compared with published wetting, mostly read at second hand (Samsonov 1980, Xiao 1996, Nicholas 1998, Frage 2002, and others). Nearly all is of liquid drops, whose works were divided by 0.78, the median ratio of the liquids' measured tensions to the calculated surface energies. Only six pairs on these crystals were scored, too few for a verdict. Changes between Ag, Cu, Co and Ni on TiN were 0.89 J/m² off, against 1.68 for predicting none. The one change of substrate was 2.7 J/m² off, against a single doubtful angle for Co on ZrN, so the least change is supported only for a change of metal. On TiN and TiC, Ag, Cu, Co and Sn came out 0.5 to 1.2 J/m² too high. Pairs that reacted in the laboratory or were disputed were left out, though some are allowed here, such as Co on TiC. The angle was not scored, and the height is unchecked. Those six are all on the rock salt structure. Two that were found later, Cu on Mo₂C and Ag on Ti₂SnC, were missed by 0.1 and 0.2 J/m². The second was calculated to wet fully, so its value is just twice silver's surface energy. The other structures are unchecked, as are films of Sb, Bi and compounds.", "properties": {"work of adhesion": {"bar": "missed, with an error in a change of 1.30 J/m² where at most 0.45 was allowed, on 4 independent changes where 8 were needed", "least_change_taken_as_resolved": "1.5 J/m²"}}}, "known_limit": "The work to part is the strained film's, while the metal's surface energy is the unstrained one. The contact angle, the cap on the work of adhesion and any interface energy therefore mix the two, and may be biased where the strain changes the film's area by over 5%, as it does in this cell. The size of that bias wasn't calculated.", "work_of_adhesion_J_per_m2": 4.63, "work_to_part_J_per_m2": 4.63, "work_to_part_before_sides_relax_J_per_m2": 6.02, "work_to_part_by_PET_MAD_J_per_m2": 4.19, "given_back_as_sides_relax_J_per_m2": {"film": 0.79, "ceramic": 0.6}, "contact_angle_degrees": 64, "metal_surface_energy_J_per_m2": 3.21, "ceramic_surface_energy_mean_of_both_faces_J_per_m2": 3.33, "first_layer_above_highest_ceramic_atom_angstrom": 1.84, "first_layer_to_nearest_ceramic_atom": {"Re–Mo": {"least_angstrom": 2.42, "mean_angstrom": 2.63, "film_atoms": 17, "film_atoms_near_the_least": 13, "near_means_within_angstrom": 0.35}, "Re–C": {"least_angstrom": 2.15, "mean_angstrom": 3.25, "film_atoms": 17, "film_atoms_near_the_least": 2, "near_means_within_angstrom": 0.35}}, "in_the_top_angstrom_of_a_cell_of_the_bare_face": "4 Mo and 2 C", "area_angstrom2": 119.5, "film_principal_strains": [0.0602, 0.0106], "angle_as_laid_between_film_shortest_in_plane_bond_and_face_shortest_repeat_degrees": 9.3, "k_mesh": [3, 2, 1], "crystals": ["Mo₂C is indexed in Pbcn, with a = 4.718 Å, b = 6.040 Å, c = 5.197 Å, as DFT relaxed it. It started from the Materials Project's entry mp-1552, which PET-MAD relaxed first."], "structure_relaxed_by_PET_MAD": {"cell_angstrom": [[-7.664, 0.0, 0.0], [0.0, -15.592, 0.0], [0.0, 0.0, 29.435]], "elements": ["Mo", "Mo", "Mo", "Mo", "Mo", "Mo", "Mo", "Mo", "Mo", "Mo", "Mo", "Mo", "C", "C", "C", "C", "C", "C", "C", "C", "C", "C", "C", "C", "Mo", "Mo", "Mo", "Mo", "Mo", "Mo", "Mo", "Mo", "Mo", "Mo", "Mo", "Mo", "Mo", "Mo", "Mo", "Mo", "Mo", "Mo", "Mo", "Mo", "Mo", "Mo", "Mo", "Mo", "C", "C", "C", "C", "C", "C", "C", "C", "C", "C", "C", "C", "Mo", "Mo", "Mo", "Mo", "Mo", "Mo", "Mo", "Mo", "Mo", "Mo", "Mo", "Mo", "Mo", "Mo", "Mo", "Mo", "Mo", "Mo", "Mo", "Mo", "Mo", "Mo", "Mo", "Mo", "C", "C", "C", "C", "C", "C", "C", "C", "C", "C", "C", "C", "Mo", "Mo", "Mo", "Mo", "Mo", "Mo", "Mo", "Mo", "Mo", "Mo", "Mo", "Mo", "Re", "Re", "Re", "Re", "Re", "Re", "Re", "Re", "Re", "Re", "Re", "Re", "Re", "Re", "Re", "Re", "Re", "Re", "Re", "Re", "Re", "Re", "Re", "Re", "Re", "Re", "Re", "Re", "Re", "Re", "Re", "Re", "Re", "Re", "Re", "Re", "Re", "Re", "Re", "Re", "Re", "Re", "Re", "Re", "Re", "Re", "Re", "Re", "Re", "Re", "Re", "Re", "Re", "Re", "Re", "Re", "Re", "Re", "Re", "Re", "Re", "Re", "Re", "Re", "Re", "Re", "Re", "Re"], "positions_angstrom": [[-3.366, -8.186, 5.5], [-3.366, -2.988, 5.5], [-3.366, -13.383, 5.5], [-7.199, -10.007, 5.5], [-7.199, -4.809, 5.5], [-7.199, -15.204, 5.5], [-0.824, -7.283, 6.356], [-0.824, -2.085, 6.356], [-0.824, -12.48, 6.356], [-4.656, -5.712, 6.356], [-4.656, -0.514, 6.356], [-4.656, -10.909, 6.356], [-2.696, -6.386, 5.951], [-2.696, -1.188, 5.951], [-2.696, -11.583, 5.951], [-6.528, -6.607, 5.952], [-6.528, -1.41, 5.952], [-6.528, -11.805, 5.952], [-0.053, -9.089, 7.166], [-0.053, -3.892, 7.166], [-0.053, -14.287, 7.166], [-3.885, -9.102, 7.166], [-3.885, -3.905, 7.166], [-3.885, -14.3, 7.166], [-1.97, -10.02, 7.127], [-1.97, -4.823, 7.127], [-1.97, -15.218, 7.127], [-5.802, -8.171, 7.127], [-5.802, -2.974, 7.127], [-5.802, -13.369, 7.127], [-6.932, -5.63, 8.102], [-6.932, -0.432, 8.102], [-6.932, -10.827, 8.102], [-3.101, -7.365, 8.102], [-3.101, -2.167, 8.102], [-3.101, -12.562, 8.102], [-0.57, -8.189, 8.992], [-0.57, -2.992, 8.992], [-0.57, -13.386, 8.992], [-4.404, -10.002, 8.992], [-4.404, -4.805, 8.992], [-4.404, -15.2, 8.992], [-5.556, -7.382, 9.909], [-5.556, -2.185, 9.909], [-5.556, -12.58, 9.909], [-1.724, -5.612, 9.909], [-1.724, -0.414, 9.909], [-1.724, -10.809, 9.909], [-7.485, -6.497, 9.95], [-7.485, -1.299, 9.95], [-7.485, -11.694, 9.95], [-3.652, -6.497, 9.95], [-3.652, -1.299, 9.95], [-3.652, -11.694, 9.95], [-4.835, -9.081, 10.913], [-4.818, -3.897, 10.861], [-4.798, -14.289, 10.855], [-0.983, -9.09, 10.858], [-0.988, -3.913, 10.882], [-0.97, -14.295, 10.863], [-6.743, -9.986, 10.926], [-6.743, -4.802, 10.947], [-6.726, -15.186, 10.896], [-2.923, -8.213, 10.926], [-2.907, -3.013, 10.894], [-2.892, -13.393, 10.906], [-4.032, -5.584, 11.816], [-4.024, -0.392, 11.804], [-4.06, -10.796, 11.824], [-0.22, -7.398, 11.822], [-0.21, -2.215, 11.799], [-0.196, -12.594, 11.814], [-5.38, -8.243, 12.822], [-5.312, -2.977, 12.701], [-5.298, -13.354, 12.681], [-1.467, -10.031, 12.695], [-1.531, -4.773, 12.759], [-1.473, -15.223, 12.702], [-6.438, -5.566, 13.576], [-6.412, -0.343, 13.54], [-6.456, -10.746, 13.748], [-2.596, -7.454, 13.53], [-2.609, -2.153, 13.66], [-2.608, -12.663, 13.61], [-4.523, -6.459, 13.638], [-4.505, -1.222, 13.662], [-4.531, -11.649, 13.668], [-0.673, -6.548, 13.698], [-0.65, -1.36, 13.632], [-0.687, -11.743, 13.642], [-1.971, -9.143, 14.528], [-2.003, -3.797, 14.715], [-1.896, -14.314, 14.57], [-5.808, -9.051, 14.87], [-5.826, -3.918, 14.572], [-5.747, -14.31, 14.518], [-7.768, -8.258, 14.884], [-7.687, -3.038, 14.794], [-7.638, -13.408, 14.754], [-3.866, -9.986, 14.796], [-3.895, -4.711, 14.76], [-3.797, -15.162, 14.827], [-1.224, -5.578, 15.459], [-0.92, -0.357, 15.422], [-1.297, -10.906, 15.43], [-4.606, -7.396, 15.478], [-5.024, -2.19, 15.397], [-4.947, -12.668, 15.425], [-8.361, -7.304, 17.384], [-5.802, -6.375, 17.422], [-10.725, -5.65, 17.331], [-8.59, -9.874, 17.622], [-6.003, -9.343, 17.023], [-10.916, -8.396, 17.432], [-9.222, -12.923, 17.298], [-6.57, -11.934, 17.243], [-11.301, -11.107, 17.288], [-9.81, -15.669, 17.532], [-6.932, -14.772, 17.282], [-11.785, -13.832, 17.51], [-10.066, -18.563, 16.664], [-7.304, -17.463, 17.281], [-4.699, -16.422, 17.469], [-7.771, -20.149, 17.481], [-5.149, -19.395, 17.443], [-9.447, -8.572, 19.664], [-6.675, -7.786, 19.453], [-11.693, -6.799, 19.515], [-9.797, -11.38, 19.508], [-7.026, -10.506, 19.576], [-12.116, -9.561, 19.43], [-10.243, -14.094, 19.623], [-7.576, -13.209, 19.416], [-4.886, -12.266, 19.491], [-10.736, -16.96, 19.554], [-8.008, -15.946, 19.475], [-5.384, -15.029, 19.591], [-11.147, -19.621, 19.453], [-8.546, -18.655, 19.481], [-5.802, -17.797, 19.518], [-8.968, -5.834, 19.512], [-6.224, -20.561, 19.629], [-8.319, -7.398, 21.71], [-5.614, -6.481, 21.71], [-10.574, -5.564, 21.71], [-8.77, -10.15, 21.71], [-6.065, -9.233, 21.71], [-11.024, -8.316, 21.71], [-9.221, -12.902, 21.71], [-6.516, -11.984, 21.71], [-11.475, -11.067, 21.71], [-9.672, -15.653, 21.71], [-6.967, -14.736, 21.71], [-11.926, -13.819, 21.71], [-10.123, -18.405, 21.71], [-7.418, -17.488, 21.71], [-4.713, -16.57, 21.71], [-7.868, -20.239, 21.71], [-5.163, -19.322, 21.71], [-9.371, -8.621, 23.935], [-6.666, -7.704, 23.935], [-11.626, -6.787, 23.935], [-9.822, -11.373, 23.935], [-7.117, -10.456, 23.935], [-12.076, -9.538, 23.935], [-10.273, -14.124, 23.935], [-7.568, -13.207, 23.935], [-4.863, -12.29, 23.935], [-10.724, -16.876, 23.935], [-8.019, -15.959, 23.935], [-5.314, -15.042, 23.935], [-11.175, -19.628, 23.935], [-8.47, -18.71, 23.935], [-5.764, -17.793, 23.935], [-8.92, -5.87, 23.935], [-6.215, -20.545, 23.935]]}, "structure_relaxed_by_DFT": {"cell_angstrom": [[-7.664, 0.0, 0.0], [0.0, -15.592, 0.0], [0.0, 0.0, 29.435]], "elements": ["Mo", "Mo", "Mo", "Mo", "Mo", "Mo", "Mo", "Mo", "Mo", "Mo", "Mo", "Mo", "C", "C", "C", "C", "C", "C", "C", "C", "C", "C", "C", "C", "Mo", "Mo", "Mo", "Mo", "Mo", "Mo", "Mo", "Mo", "Mo", "Mo", "Mo", "Mo", "Mo", "Mo", "Mo", "Mo", "Mo", "Mo", "Mo", "Mo", "Mo", "Mo", "Mo", "Mo", "C", "C", "C", "C", "C", "C", "C", "C", "C", "C", "C", "C", "Mo", "Mo", "Mo", "Mo", "Mo", "Mo", "Mo", "Mo", "Mo", "Mo", "Mo", "Mo", "Mo", "Mo", "Mo", "Mo", "Mo", "Mo", "Mo", "Mo", "Mo", "Mo", "Mo", "Mo", "C", "C", "C", "C", "C", "C", "C", "C", "C", "C", "C", "C", "Mo", "Mo", "Mo", "Mo", "Mo", "Mo", "Mo", "Mo", "Mo", "Mo", "Mo", "Mo", "Re", "Re", "Re", "Re", "Re", "Re", "Re", "Re", "Re", "Re", "Re", "Re", "Re", "Re", "Re", "Re", "Re", "Re", "Re", "Re", "Re", "Re", "Re", "Re", "Re", "Re", "Re", "Re", "Re", "Re", "Re", "Re", "Re", "Re", "Re", "Re", "Re", "Re", "Re", "Re", "Re", "Re", "Re", "Re", "Re", "Re", "Re", "Re", "Re", "Re", "Re", "Re", "Re", "Re", "Re", "Re", "Re", "Re", "Re", "Re", "Re", "Re", "Re", "Re", "Re", "Re", "Re", "Re"], "positions_angstrom": [[-3.366, -8.186, 5.5], [-3.366, -2.988, 5.5], [-3.366, -13.383, 5.5], [-7.199, -10.007, 5.5], [-7.199, -4.809, 5.5], [-7.199, -15.204, 5.5], [-0.824, -7.283, 6.356], [-0.824, -2.085, 6.356], [-0.824, -12.48, 6.356], [-4.656, -5.712, 6.356], [-4.656, -0.514, 6.356], [-4.656, -10.909, 6.356], [-2.696, -6.386, 5.951], [-2.696, -1.188, 5.951], [-2.696, -11.583, 5.951], [-6.528, -6.607, 5.952], [-6.528, -1.41, 5.952], [-6.528, -11.805, 5.952], [-0.053, -9.089, 7.166], [-0.053, -3.892, 7.166], [-0.053, -14.287, 7.166], [-3.885, -9.102, 7.166], [-3.885, -3.905, 7.166], [-3.885, -14.3, 7.166], [-1.97, -10.02, 7.127], [-1.97, -4.823, 7.127], [-1.97, -15.218, 7.127], [-5.802, -8.171, 7.127], [-5.802, -2.974, 7.127], [-5.802, -13.369, 7.127], [-6.932, -5.63, 8.102], [-6.932, -0.432, 8.102], [-6.932, -10.827, 8.102], [-3.101, -7.365, 8.102], [-3.101, -2.167, 8.102], [-3.101, -12.562, 8.102], [-0.57, -8.189, 8.992], [-0.57, -2.992, 8.992], [-0.57, -13.386, 8.992], [-4.404, -10.002, 8.992], [-4.404, -4.805, 8.992], [-4.404, -15.2, 8.992], [-5.556, -7.382, 9.909], [-5.556, -2.185, 9.909], [-5.556, -12.58, 9.909], [-1.724, -5.612, 9.909], [-1.724, -0.414, 9.909], [-1.724, -10.809, 9.909], [-7.485, -6.497, 9.95], [-7.485, -1.299, 9.95], [-7.485, -11.694, 9.95], [-3.652, -6.497, 9.95], [-3.652, -1.299, 9.95], [-3.652, -11.694, 9.95], [-4.828, -9.081, 10.912], [-4.81, -3.901, 10.864], [-4.797, -14.294, 10.866], [-0.975, -9.085, 10.868], [-0.985, -3.909, 10.885], [-0.965, -14.288, 10.866], [-6.749, -9.974, 10.904], [-6.745, -4.784, 10.908], [-6.729, -15.168, 10.88], [-2.919, -8.222, 10.897], [-2.911, -3.019, 10.887], [-2.902, -13.414, 10.875], [-4.03, -5.586, 11.811], [-4.034, -0.404, 11.805], [-4.066, -10.805, 11.808], [-0.204, -7.394, 11.826], [-0.223, -2.2, 11.791], [-0.204, -12.582, 11.807], [-5.39, -8.228, 12.785], [-5.342, -2.978, 12.684], [-5.334, -13.354, 12.683], [-1.487, -10.041, 12.683], [-1.538, -4.77, 12.738], [-1.518, -15.204, 12.677], [-6.481, -5.554, 13.579], [-6.458, -0.351, 13.554], [-6.504, -10.749, 13.728], [-2.642, -7.451, 13.54], [-2.648, -2.176, 13.638], [-2.634, -12.663, 13.567], [-4.576, -6.448, 13.615], [-4.546, -1.222, 13.663], [-4.546, -11.633, 13.646], [-0.725, -6.555, 13.675], [-0.704, -1.347, 13.617], [-0.703, -11.758, 13.642], [-1.96, -9.148, 14.52], [-2.014, -3.787, 14.718], [-1.934, -14.287, 14.586], [-5.807, -9.062, 14.815], [-5.831, -3.92, 14.557], [-5.773, -14.299, 14.542], [-7.794, -8.248, 14.872], [-7.703, -3.016, 14.742], [-7.663, -13.413, 14.735], [-3.851, -9.987, 14.737], [-3.904, -4.743, 14.727], [-3.855, -15.148, 14.771], [-1.214, -5.577, 15.434], [-0.99, -0.334, 15.381], [-1.331, -10.924, 15.442], [-4.644, -7.392, 15.456], [-5.027, -2.235, 15.392], [-4.944, -12.632, 15.41], [-8.357, -7.3, 17.332], [-5.811, -6.381, 17.392], [-10.716, -5.68, 17.316], [-8.576, -9.862, 17.574], [-5.964, -9.447, 16.932], [-10.912, -8.453, 17.378], [-9.248, -13.039, 17.257], [-6.565, -11.976, 17.224], [-11.25, -11.145, 17.261], [-9.815, -15.779, 17.504], [-6.9, -14.801, 17.241], [-11.789, -13.862, 17.467], [-10.074, -18.532, 16.654], [-7.304, -17.48, 17.232], [-4.715, -16.432, 17.447], [-7.754, -20.125, 17.446], [-5.115, -19.406, 17.435], [-9.483, -8.627, 19.611], [-6.698, -7.814, 19.374], [-11.696, -6.798, 19.43], [-9.812, -11.408, 19.434], [-7.037, -10.529, 19.486], [-12.136, -9.55, 19.362], [-10.263, -14.115, 19.536], [-7.582, -13.236, 19.351], [-4.859, -12.294, 19.423], [-10.767, -16.998, 19.465], [-8.043, -15.957, 19.412], [-5.402, -15.057, 19.522], [-11.158, -19.631, 19.392], [-8.581, -18.688, 19.394], [-5.855, -17.842, 19.446], [-8.973, -5.907, 19.448], [-6.277, -20.599, 19.568], [-8.308, -7.405, 21.642], [-5.603, -6.488, 21.642], [-10.562, -5.571, 21.642], [-8.759, -10.157, 21.642], [-6.054, -9.24, 21.642], [-11.013, -8.322, 21.642], [-9.21, -12.908, 21.642], [-6.505, -11.991, 21.642], [-11.464, -11.074, 21.642], [-9.661, -15.66, 21.642], [-6.956, -14.743, 21.642], [-11.915, -13.826, 21.642], [-10.112, -18.412, 21.642], [-7.407, -17.494, 21.642], [-4.702, -16.577, 21.642], [-7.857, -20.246, 21.642], [-5.152, -19.329, 21.642], [-9.36, -8.628, 23.866], [-6.655, -7.711, 23.866], [-11.614, -6.794, 23.866], [-9.811, -11.38, 23.866], [-7.106, -10.463, 23.866], [-12.065, -9.545, 23.866], [-10.262, -14.131, 23.866], [-7.557, -13.214, 23.866], [-4.852, -12.297, 23.866], [-10.713, -16.883, 23.866], [-8.008, -15.966, 23.866], [-5.303, -15.049, 23.866], [-11.164, -19.635, 23.866], [-8.458, -18.717, 23.866], [-5.753, -17.8, 23.866], [-8.909, -5.877, 23.866], [-6.204, -20.552, 23.866]]}, "run_times": ["search of a film's placings with PET-MAD (176 atoms): 81 s on 16 vCPUs (Intel Xeon).", "r²SCAN+rVV10 relaxation of a slab, 5 runs (68 to 176 atoms): 85 to 1,636 s each on 16 vCPUs (AMD EPYC, Intel Xeon)."]}